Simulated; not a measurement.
{"formula": "RbLuBeF6", "space_group": "P2_1/m", "property": "spin–orbit splittings at the band edges", "method": {"name": "r²SCAN with spin–orbit coupling", "program": "dft", "known_error": "In our tests on 11 semiconductors with no atom heavier than tellurium, r²SCAN's split-off energies were typically 5% under the measured ones (in Carrier and Wei, arXiv:cond-mat/0403409), while its gaps are usually too narrow, and its spin splittings have had only one test against measurement (Sakano et al., arXiv:1205.3005)."}, "notes": ["The bands, and so the gap, were made self-consistent with spin–orbit coupling, with no atom moved.", "The crystal has an inversion, which with time reversal keeps every level twofold, so no band's spins are split.", "r²SCAN puts lutetium's filled 4f level too high, so it may form the valence top here or mix into it, where a real crystal's doesn't.", "Coordinates of k are in the reciprocal axes of the conventional cell.", "The remaining notes are on the crystal's structure and ground state.", "r²SCAN puts Lu's filled 4f levels above fluorine's 2p band, so a fluoride's gap can be too narrow in r²SCAN. In our tests two Lu fluorides' gaps lay 1.2 to 1.3 eV under those with Y in place of Lu, against 0.2 to 0.3 in HSE06.", "The gap of a halide in r²SCAN is typically 25 to 35% too narrow, by our tests."], "values": {"r²SCAN_gap_without_the_coupling_eV": 7.89, "r²SCAN_gap_with_the_coupling_eV": 7.27, "valence_top_at": "zone-boundary point k = (0, 0, 0.5)", "conduction_bottom_at": "Γ", "valence_spin_splitting_meV": 0, "valence_spin_splitting_coefficient_α_eV_Å": 0, "conduction_spin_splitting_meV": 0, "conduction_spin_splitting_coefficient_α_eV_Å": 0}, "structure": {"cell": {"a": 6.404, "b": 5.753, "c": 7.11, "beta": 113.95}, "sites": [["Rb", "2e", 0.083, 0.25, 0.216], ["Lu", "2e", 0.3927, 0.25, 0.8224], ["Be", "2e", 0.7683, 0.25, 0.5358], ["F", "2e", 0.573, 0.25, 0.6083], ["F", "2e", 0.9999, 0.25, 0.7288], ["F", "4f", 0.2428, 0.5329, 0.5974], ["F", "4f", 0.3237, 0.5012, 0.0291]], "relaxed_in": "r²SCAN", "starting_structure": "a calculated one from the Materials Project"}, "ground_state": {"method": "r²SCAN", "program": "dft", "energy_above_hull_meV_per_atom": 0, "magnetic_order": "none"}, "notes_on_the_results": {"notes": ["Without the coupling, neither edge is a threefold level that lies clear of the other bands, so no split-off energy is given."]}, "run_times": {"this_property": ["r²SCAN+SOC single point with band energies (18 atoms, 36 k-points, with a search for the band edges over many further k-points): 15 s on 16 vCPUs (Intel Xeon)."]}}